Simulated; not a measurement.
{"formula": "K3Ho(PO4)2", "space_group": "P2_1/m", "property": "relaxed structure and formation energy", "method": {"name": "r²SCAN", "program": "our DFT code", "known_error": "On compounds of trivalent lanthanides with 4f in the core in our tests, it missed measured volumes by 1.5% and five formation enthalpies by 0.1 eV per atom on average. Its competing phases and elements may have used any of our builds. Put on one zero, their energies agreed within 0.13 meV per atom in nine of ten, but about one magnetic run in fifty ended in another state."}, "notes": ["A learned potential took the relaxation's first steps, and DFT finished it. No distortion of lower symmetry was looked for, except any that an order of spins or orbitals brings, so the crystal may be unstable against one.", "The hull is built from a list of measured and predicted phases of these elements, in the same method. Most of those were relaxed by a learned potential and then loosely by DFT, which in a few left the potential's cell as it was.", "A label such as K1 counts that element's sites, in the structure's order.", "The formation energy is relative to bcc K, hcp Ho (taken without spin, though weak 5d moments would lower that metal by about 20 meV per atom in r²SCAN with 4f frozen), black P (measured enthalpies usually start from red P or else from white P, which lies higher) and O₂ molecules.", "Our list of phases has no other structure of this formula, so none was compared.", "Ho is calculated as trivalent, with its 4f electrons held in the core, so their moment and levels are left out. Its PAW file is pslibrary's, regenerated with an added f projector that was set by agreement with VASP.", "Holding 4f in the core leaves false steps in formation energy from one lanthanide to the next. In our tests against measurement, and relative to La₂O₃, the sesquioxides in plain r²SCAN are bound too weakly by 0.4 eV for each Pr, 0.25 for Nd and 0.1 for Sm, and too strongly by up to 0.1 for Tb to Er and 0.2 for Tm. Gd's and Lu's, with 4f in the valence, are 0.15 and 0.2 too weak on that scale. The steps are smaller in alloys. The energy above the hull mostly cancels these steps. A frozen 4f shell overstates the lanthanides' contraction. In our r²SCAN tests against measured cells, insulators' volumes were typically 2% too large with Pr or Nd and 1 to 2% too small with Dy to Tm, against 0.5% too large with Y, La or Lu.", "The gap in r²SCAN is usually too narrow, but the 4f levels that are left out, above all Pr's and Tb's, can really lie inside a wide gap, and make the real one narrower still."], "structure": {"cell": {"a": 7.363, "b": 5.608, "c": 9.327, "beta": 90.79}, "sites": [["K", "2e", 0.0041, 0.25, 0.1909], ["K", "2e", 0.2975, 0.25, 0.9192], ["K", "2e", 0.8652, 0.25, 0.5884], ["Ho", "2e", 0.5066, 0.25, 0.2888], ["P", "2e", 0.316, 0.25, 0.5729], ["P", "2e", 0.728, 0.25, 0.9096], ["O", "2e", 0.2171, 0.25, 0.4253], ["O", "2e", 0.5193, 0.25, 0.5391], ["O", "2e", 0.6697, 0.25, 0.0682], ["O", "2e", 0.9344, 0.25, 0.8971], ["O", "4f", 0.2646, 0.0257, 0.66], ["O", "4f", 0.3505, 0.5256, 0.166]], "relaxed_in": "r²SCAN", "before_relaxation": {"source": "a calculated one from the Materials Project", "space_group": "P2_1/m", "cell": {"a": 7.504, "b": 5.685, "c": 9.445, "beta": 91.18}, "sites": [["K", "2e", 0.0031, 0.25, 0.1915], ["K", "2e", 0.296, 0.25, 0.918], ["K", "2e", 0.8618, 0.25, 0.588], ["Ho", "2e", 0.5061, 0.25, 0.2879], ["P", "2e", 0.3175, 0.25, 0.5714], ["P", "2e", 0.7262, 0.25, 0.9092], ["O", "2e", 0.2159, 0.25, 0.4252], ["O", "2e", 0.518, 0.25, 0.5356], ["O", "2e", 0.6703, 0.25, 0.0676], ["O", "2e", 0.9307, 0.25, 0.8965], ["O", "4f", 0.2685, 0.0266, 0.6592], ["O", "4f", 0.3523, 0.5261, 0.1661]]}}, "values": {"formation_energy_eV_per_atom": -2.836, "energy_above_hull_meV_per_atom": 0, "band_gap_eV": 6.0, "gap_is_direct": false, "least_direct_gap_eV": 6.07, "density_g_per_cm3": 4.07, "volume_Å3_per_atom": 13.75, "magnetic_order_without_4f_moments": "none", "dimensions_of_bonding": 3, "is_polar": false, "nearest_neighbours_Å": {"P–O": 1.53, "Ho–O": 2.23, "K–O": 2.58}, "neighbours": {"K1": "9 O at 2.67 to 2.99 Å", "K2": "10 O at 2.68 to 3.06 Å", "K3": "11 O at 2.58 to 3.26 Å", "Ho": "7 O at 2.23 to 2.50 Å [2 more O at 3.24 Å]", "P1 and P2": "4 O at 1.53 to 1.55 Å", "O1, O3, O5 and O6": "1 P at 1.55 Å, 1 Ho at 2.23 to 2.50 Å and 4 K at 2.67 to 3.26 Å", "O2": "1 P at 1.53 Å, 1 Ho at 2.33 Å and 1 K at 2.58 Å", "O4": "1 P at 1.53 Å and 5 K at 2.68 to 2.96 Å"}, "shortest_distances_of_other_pairs_Å": {"K–P": 3.17, "K–K": 3.35, "K–Ho": 3.71}, "lowest_mixture_of_other_formulas": [{"formula": "K3PO4", "space_group": "Pnma", "share_of_atoms": 0.571, "formation_energy_eV_per_atom": -2.393, "structure_is_from": "the Materials Project"}, {"formula": "HoPO4", "space_group": "I4_1/amd", "share_of_atoms": 0.429, "formation_energy_eV_per_atom": -3.333, "structure_is_from": "the Materials Project"}], "energy_above_that_mixture_meV_per_atom": -40}, "notes_on_the_results": {"notes": ["Through its 7 O, Ho shares an edge with 1 P, and corners with 5 P. Through its 4 O, P1 shares an edge with 1 Ho, and corners with 2 Ho. Through its 4 O, P2 shares corners with 3 Ho. That count leaves out K.", "The relaxed crystal is itself among the listed phases, one from the Materials Project, and the Materials Project or the COD lists a sample in its space group.", "No moments survive from a start with parallel spins.", "The band gap is indirect, from the zone-boundary point k = (0.5, 0, 0) to Γ. The least direct gap lies at Γ. Here k is in the reciprocal axes of the conventional cell."]}, "run_times": {"relaxation_and_ground_state": ["The learned potential PET-OMat, first guess at the structure, which DFT may not use (28 atoms): 8 s on 4 vCPUs (AMD EPYC).", "Our DFT code, r²SCAN single point, 2 runs (28 atoms): 11 s (100 k-points) and 13 s (24 k-points, spin-polarised) on 16 vCPUs.", "Our DFT code, r²SCAN relaxation (28 atoms, 24 k-points, 6 steps): 15 s on 16 vCPUs (AMD EPYC).", "Our DFT code, r²SCAN single point with band energies, 3 runs (28 atoms, 24 k-points): from 13 s (bands at 43 k-points) to 19 s (bands at 67 k-points) on 16 vCPUs (AMD EPYC), summing to 45 s.", "Together these used 23 vCPU-minutes."]}}